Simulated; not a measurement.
{"formula": "YCu3Se3", "space_group": "R-3", "property": "elastic stiffness", "method": {"name": "r²SCAN, from the stresses under strains of about 1% with the atoms relaxed, at 0 K", "program": "dft", "known_error": "In our tests of r²SCAN on semiconductors and insulators without moments, the bulk modulus was typically 6% from the measured one (167 crystals), and the shear modulus 4%, mostly too high (57)."}, "notes": ["The constants are the independent ones, in Voigt's notation, with x along a and y in the plane of a and b.", "The first three moduli are a polycrystal's, as Hill's means of Reuss's and Voigt's bounds, and they give the sound speeds and the Debye temperature. The hydrostatic bulk modulus is a single crystal's, in the limit of zero pressure. The minimum conductivity is Cahill's estimate of what vibrations alone would carry in the same solid fully disordered, at high temperature, and isn't the crystal's.", "An elastically stable crystal can still have unstable vibrations.", "The remaining notes are on the crystal's structure and ground state.", "r²SCAN puts Cu's and Ag's filled d levels too high, so such a compound's gap is typically 0.6 to 1.1 eV too narrow, and can close."], "values": {"bulk_modulus_GPa": 67.3, "shear_modulus_GPa": 26.6, "young_modulus_GPa": 70.6, "poisson_ratio": 0.33, "elastically_stable": true, "elastic_constants_GPa": {"C11": 117, "C12": 44.0, "C13": 39.5, "C33": 125, "C44": 16.2, "C14": 1.4, "C15": -5.3}, "density_g_per_cm3": 6.21, "hydrostatic_bulk_modulus_GPa": 67.3, "bulk_modulus_bounds_GPa": [67.3, 67.3], "shear_modulus_bounds_GPa": [23.7, 29.6], "universal_anisotropy_index": 1.2, "bulk_over_shear_modulus": 2.52, "young_moduli_along_x_y_z_GPa": [92.1, 92.1, 105], "linear_compressibilities_along_x_y_z_per_TPa": [5.01, 5.01, 4.84], "longitudinal_sound_speed_km_per_s": 4.07, "transverse_sound_speed_km_per_s": 2.07, "mean_sound_speed_km_per_s": 2.32, "debye_temperature_K": 256, "minimum_lattice_thermal_conductivity_W_per_m_K": 0.63}, "measured": ["Measured on Cu3YSe3 (trigonal, P-3): density 5.8 g/cm³ (X-ray)."], "structure": {"cell": {"a": 6.95, "c": 19.821}, "sites": [["Y", "6c", 0, 0, 0.1663], ["Cu", "18f", 0.004, 0.3537, 0.6257], ["Se", "18f", 0.0018, 0.3246, 0.4175]], "relaxed_in": "r²SCAN", "starting_structure": "a calculated one from the Materials Project"}, "ground_state": {"method": "r²SCAN", "program": "dft", "energy_above_hull_meV_per_atom": 17, "magnetic_order": "none"}, "run_times": {"this_property": ["r²SCAN relaxation in a fixed cell for the elastic constants, 2 runs (14 atoms, 81 k-points, 5 steps): 31 to 50 s each on 16 vCPUs.", "r²SCAN relaxation in a fixed cell for the elastic constants, 3 runs (14 atoms, 81 k-points): from 23 s (2 steps) to 60 s (5 steps) on 4 vCPUs, summing to 2.1 min.", "Together these used 30 vCPU-minutes."]}}